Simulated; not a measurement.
{"formula": "C12H14CuO7P2", "space_group": "C2/c", "property": "refractive index and optical absorption", "method": {"name": "r²SCAN+rVV10 by independent particles, moved to HSE06's gap, without excitons, local fields, phonons or spin–orbit coupling", "program": "dft", "known_error": "We have no test on magnets, and in our tests on 54 other crystals with direct gaps over 1.2 eV, it missed the refractive index measured below the gap by 3% on average."}, "notes": ["The onsets share the error of HSE06's gap. In our tests on nine magnetic oxides of copper, HSE06's gap was always wider than the measured one, by 1.4 eV on average.", "Coordinates of k are in the reciprocal axes of the conventional cell.", "The remaining notes are on the crystal's structure and ground state.", "r²SCAN binds monovalent Cu in oxides too weakly against divalent Cu and the metal, by about 0.1 eV for each Cu atom in our test against measurement. So it makes Cu₂O unstable against CuO and Cu, though the real one is stable.", "Without a U, the gap in r²SCAN+rVV10 of a compound with moments on an open d shell can be several times too narrow.", "r²SCAN+rVV10 can choose the wrong magnetic order, or give one to a crystal that really has none."], "caution": "Some of these results are doubtful; see the notes after them.", "structure": {"cell": {"a": 31.283, "b": 5.812, "c": 7.645, "beta": 98.97}, "sites": [["Cu", "4a", 0, 0, 0], ["H", "8f", 0.0255, 0.2619, 0.2716], ["H", "8f", 0.0556, 0.3775, 0.5101], ["H", "8f", 0.1122, 0.0549, 0.1931], ["H", "8f", 0.1429, 0.4099, 0.4583], ["H", "8f", 0.189, 0.1084, 0.1661], ["H", "8f", 0.22, 0.5339, 0.9351], ["H", "8f", 0.2433, 0.1861, 0.7873], ["C", "8f", 0.1226, 0.27, 0.8288], ["C", "8f", 0.1359, 0.0727, 0.7476], ["C", "8f", 0.1531, 0.4361, 0.8962], ["C", "8f", 0.1792, 0.0433, 0.7322], ["C", "8f", 0.1965, 0.4048, 0.8816], ["C", "8f", 0.2095, 0.2094, 0.799], ["P", "8f", 0.0661, 0.3122, 0.8374], ["O", "4e", 0, 0.1578, 0.25], ["O", "8f", 0.0405, 0.2779, 0.6534], ["O", "8f", 0.0523, 0.1595, 0.9796], ["O", "8f", 0.0634, 0.4261, 0.3856]], "relaxed_in": "r²SCAN+rVV10", "starting_structure": "a measured one from the Crystallography Open Database"}, "values": {"refractive_index_at_long_wavelengths": 1.67, "electronic_permittivity": 2.8, "refractive_index_at_589_nm": 1.7, "refractive_index_at_589_nm_by_polarisation": {"nearly perpendicular to the ab plane": 1.6, "along b": 1.69, "at 5° from a": 1.8}, "birefringence_at_long_wavelengths": 0.177, "birefringence_at_589_nm": 0.192, "abbe_number": 40, "onset_of_direct_absorption_at_1_per_μm_eV": 4.37, "onset_above_band_gap_eV": 0.62, "onset_of_direct_absorption_at_10_per_μm_eV": 4.8, "direct_absorption_at_589_nm_per_μm": 0, "efficiency_of_an_ideal_solar_cell_0.5_μm_thick_by_direct_absorption_percent": 0.1}, "ground_state": {"method": "r²SCAN+rVV10", "program": "dft", "energy_above_hull_meV_per_atom": 132, "magnetic_order": "antiferromagnetic"}, "notes_on_the_results": {"notes": ["Every transition is moved up by 2.39 eV, which makes the least direct gap 3.79 eV, as in HSE06. The band gap in HSE06 is 3.75 eV, and without phonons nothing is absorbed between the two.", "The transition across r²SCAN+rVV10's least direct gap, at the zone-boundary point k = (0.5, 0.5, −0.5), is forbidden or nearly so: its Kane energy 2|p|²/m is under 0.01 eV. No transition at that point up to 3.0 eV higher has a mean Kane energy of 1 eV.", "Direct absorption that is under 1 per μm, but can still matter in a thick piece, begins at the least direct gap of 3.79 eV.", "Some polarisation reaches 1 per μm at 3.80 eV, but from 3.86 to 4.34 eV none does, and only at 4.68 eV do they all. The first polarisation lies along c and the last nearly perpendicular to the ab plane, 20° apart. In between, the strongest absorption falls back to 0.00 per μm, at 4.02 eV.", "Up to 11 eV, the mean ε₂, smoothed by 0.1 eV, has 5 peaks, of which the lowest in energy and the most prominent are 0.60 at 4.9 eV, 0.34 at 6.3 eV, 5.5 at 7.4 eV and 6.2 at 7.9 eV.", "The shift exceeds the gap that it corrects, so the strength of the absorption near the edge is uncertain. Where that absorption is strong, the index is uncertain too, even at long wavelengths. In a magnet one shift for all transitions is crude, and those within an ion's own shell, which colour many such crystals, are missing. Local fields would lower the index and the absorption most for light polarised perpendicular to its layers. In our tests on four layered semiconductors, that index less the one within the layers was 0.2 to 0.6 too high, so a large birefringence may be half the real one, and a small one many times too small or of the wrong sign.", "A weaker band lies below the main absorption, and the onset at 1 per μm may be either's.", "The remaining notes are on the crystal's structure and ground state.", "Its volume ends 6% smaller than in the measured structure from which it began. The calculation leaves out thermal and zero-point expansion."]}, "run_times": {"this_property": ["HSE06 single point with band energies (72 atoms, 15 k-points, bands at 5 k-points, spin-polarised): 77 s on 32 vCPUs (AMD EPYC).", "r²SCAN+rVV10 single point with independent-particle optics (72 atoms, 64 k-points, 302 bands, k·p interpolation between the k-points, spin-polarised): 3.7 min on 16 vCPUs (AMD EPYC).", "r²SCAN+rVV10 single point with independent-particle optics (72 atoms, 64 k-points, 1 k-point for the optics, 86 empty bands, spin-polarised): 3.7 min on 16 vCPUs (AMD EPYC).", "Together these used 2.6 vCPU-hours."]}}